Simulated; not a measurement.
{"property": "XPS core-level shifts at a defect", "host": "wurtzite GaN", "formula": "GaN", "space_group": "P6_3mc", "defect": "P on a site of N next to an interstitial N", "symbol": "P_N–N_i(+1)", "charge": 1, "series": ["Core-level shifts of P in wurtzite GaN", "Core-level shifts of the host's atoms around a guest on a site of N next to an interstitial N in wurtzite GaN"], "method": "Every value is calculated by DFT, and not measured, in the plane-wave PAW program VASP 6.6.1. The cell has 156 sites, on a lattice from r²SCAN in our DFT code, with one mean-value k-point, a cutoff of 410 eV, a finer grid for the density than usual and the PAW files Ga_d_GW, N and P_GW. The start is the lowest state of this charge in an earlier search of many sites, shapes and spins, in r²SCAN and HSE06. Its relaxation is in the meta-GGA r²SCAN, as a closed shell. That state's bonds, charges and core levels are used to choose at most three atoms, within 5.5 Å of the defect. On that structure, r²SCAN, the screened hybrid HSE06 and the GGA PBEsol give each one's binding energy as the difference of two total energies (ΔSCF), without and with a whole core hole. Its electron leaves the cell, the valence electrons relax, and the atoms and the other core electrons are held. The hole has no spin, and there is no spin–orbit coupling. Such an energy holds a constant of the PAW file, so only its shift is given, from a reference in the same supercell. Our own code aligns each cell with the perfect one by its far atoms' core levels, and takes out the potential of a charged defect's images, as Kumagai and Oba's point charges (Phys. Rev. B 89, 195205) in the crystal's calculated static permittivity. Bader charges are from critic2, with the smooth valence density summed in the whole density's basins, so they can differ from all-electron ones. The warm-ups start from neutral atoms' density, which in a charged cell draws a harmless warning from VASP's mixer (BRMIX).", "definitions": "A positive shift is to a higher binding energy. It's that between two peaks of one sample, with one Fermi level, in the limit of few defects. A defect that moves the Fermi level also moves all the peaks together, which isn't counted. A charged defect's own potential is counted, with no screening by free carriers or by a nearby defect of the other sign. The initial-state part is from the Kohn–Sham core level in the ground state, and the screening part is the rest, which is negative where the electrons screen the hole better than at the reference. The final state is the one that an SCF with a closed shell reached, and there are no satellites, widths or intensities. Few atoms lie beside a dilute defect, so a shift doesn't show that its peak could be seen. A small v is a vacancy.", "lab_check": "This method missed its lab check, whose mark was a mean miss of 25%. On 36 shifts of a host's atom with one or two known bonds changed, r²SCAN's mean miss was 0.63 eV, or 56% of the measured shifts' mean size (59% in HSE06 and 52% in PBEsol). Of the 34 that were measured at 0.3 eV or more, it gave 33 the right sign and 1 almost no shift, but it gave the smaller shift of Si–H in silicon the wrong sign. All are lines of O, C, Si, Ge or As, so no metal's line was checked, and none was measured at a lone defect in a bulk crystal. They are of the same bond at a surface, at an interface or in a film, where its strain, screening and charge differ. Our shift was too large in 13 of the 14 where our defect was charged (mostly O–H), and too small in 15 of the 22 where it was neutral. On 6 shifts between two forms of a guest, mostly in heavily doped or implanted samples, r²SCAN's mean miss was 2.55 eV (89%), with every sign right. Most of that miss is from two shifts in SiO₂ between forms of opposite charge, which it made about 2.5 times too large.", "known_error": "In our tests in r²SCAN, a cell about twice as large moved 35 shifts at 16 charged defects by a mean 0.02 eV (1.5% of their mean size) and at most 0.08, and 12 shifts at 6 neutral ones by a mean 0.04 eV (6%) and at most 0.15, at a deep defect in silicon. A cutoff of 600 eV with harder PAW files for the light elements moved 20 shifts by a mean 0.01 eV (0.7%). Like atoms' core levels in the perfect cells differ by up to 0.04 eV, and mostly by under 0.01, so a shift of under 0.1 eV means little. Searching 61 defects again, with three times the random moves, found a lower state at 7 of their 183 stable charges (4%).", "notes": ["In our tests on a few gas molecules, the frozen core of this PAW file for P made P 2p shifts about 8% larger than all-electron ΔSCF's in PySCF."], "lines": [{"line": "P 2p", "atom": "P2", "which": "the defect's own P", "neighbours_in_r²SCAN": "2 N at 1.74 to 1.78 Å and 4 Ga at 2.11 to 2.67 Å", "Bader_charge_in_r²SCAN_e": 0.91, "against": "the line of P_Ga(+2) in the same crystal", "shift_eV": {"r²SCAN": -4.01, "HSE06": -4.05, "PBEsol": -3.72}, "agreement_between_methods": "The three methods agree on the sign. They span 0.33 eV, or 8% of their mean size.", "parts_in_r²SCAN_eV": {"initial_state": -3.69, "screening": -0.32}, "alignment_and_images_included_in_r²SCAN_eV": -0.23, "reference_sites_in_r²SCAN": [{"neighbours": "4 N at 1.69 to 1.70 Å", "Bader_charge_e": 3.33}]}, {"line": "Ga 2p", "atom": "Ga1", "which": "part of the defect itself, on no site of Ga's own or sharing one", "neighbours_in_r²SCAN": "3 N at 1.87 to 2.26 Å, 1 P at 2.11 Å and 2 Ga at 2.59 to 2.62 Å", "Bader_charge_in_r²SCAN_e": 1.3, "against": "the line of Ga in the perfect crystal", "shift_eV": {"r²SCAN": 0.71, "HSE06": 0.75, "PBEsol": 0.66}, "agreement_between_methods": "The three methods agree on the sign. They span 0.09 eV, or 13% of their mean size.", "parts_in_r²SCAN_eV": {"initial_state": 1.11, "screening": -0.4}, "alignment_and_images_included_in_r²SCAN_eV": 0.43, "reference_sites_in_r²SCAN": [{"neighbours": "4 N at 1.95 Å", "Bader_charge_e": 1.61}]}, {"line": "N 1s", "atom": "N3", "which": "the N whose bonds the defect changes most, or one of several such, which is on or near a site of its own, 1.7 Å from the nearest part of the defect", "neighbours_in_r²SCAN": "1 P at 1.74 Å and 3 Ga at 1.97 to 2.05 Å", "Bader_charge_in_r²SCAN_e": -1.77, "against": "the line of N in the perfect crystal", "shift_eV": {"r²SCAN": 0.96, "HSE06": 0.97, "PBEsol": 0.89}, "agreement_between_methods": "The three methods agree on the sign. They span 0.08 eV, or 9% of their mean size.", "parts_in_r²SCAN_eV": {"initial_state": 1.05, "screening": -0.09}, "alignment_and_images_included_in_r²SCAN_eV": 0.43, "reference_sites_in_r²SCAN": [{"neighbours": "4 Ga at 1.95 Å", "Bader_charge_e": -1.61}]}], "structure_in_r²SCAN": {"shape": "One Ga lies between the sites, with 3 N at 1.87 to 2.26 Å, 1 P at 2.11 Å and 2 Ga at 2.59 to 2.62 Å. One P lies between the sites, with 2 N at 1.74 to 1.78 Å and 4 Ga at 2.11 to 2.67 Å. A 4-fold site of Ga is empty, 1.19 Å from the Ga and 1.03 Å from the P. Those two atoms are 2.11 Å apart.", "largest_force_eV_per_Å": 0.02, "triplet_above_the_closed_shell_at_this_structure_and_k_point_eV": 2.13, "nearest_and_most_shifted_atoms": {"columns": "atom, x, y and z (Å from the defect's middle), Bader charge (e), and initial-state shift (eV; Ga 2p, N 1s and P 2p) from its own site in the perfect crystal, or for one of the defect's own atoms from its reference", "rows": ["Ga1 -0.548 0.541 -0.771 +1.30 +1.11", "P2 0.432 -0.689 0.639 +0.91 -3.69", "N3 0.288 0.072 2.196 -1.77 +1.05", "N4 1.902 -0.886 -0.354 -1.73 +0.79", "N5 0.022 2.322 -0.697 -1.60 +0.31", "N6 -1.922 -0.827 -0.795 -1.59 -0.12", "N7 0.067 0.187 -2.917 -1.65 +1.07", "Ga8 1.775 -2.784 0.182 +1.63 +0.37", "Ga9 0.121 2.204 -2.638 +1.60 +0.61", "Ga10 -1.672 -0.860 -2.681 +1.61 +0.47", "Ga11 -1.418 -2.519 0.119 +1.63 +0.18", "Ga12 1.878 -0.861 2.879 +1.61 +0.57", "N13 1.763 -2.671 2.141 -1.59 +0.33", "Ga14 -1.559 3.041 0.137 +1.61 +0.39", "Ga15 -1.483 -0.807 2.749 +1.61 +0.65", "Ga16 -3.248 0.168 0.123 +1.61 +0.30", "Ga17 1.726 -0.776 -2.389 +1.61 +0.80", "Ga18 0.108 0.162 -5.018 +1.60 +0.71"]}, "references": {"P_Ga(+2)": "One P lies on a 4-fold site of Ga, with 4 N at 1.69 to 1.70 Å."}, "primitive_cell_Å": ["3.1839 0.0000 0.0000", "-1.5920 2.7574 0.0000", "0.0000 0.0000 5.1846"], "supercell_matrix": [[3, -1, 1], [-2, -3, 2], [1, -2, -2]], "nearest_image_Å": 12.6}, "run_times": ["r²SCAN relaxation in VASP, with core levels and a triplet's single point, 2 runs (156 to 157 atoms): 953 to 2,033 s each on 16 vCPUs (AMD EPYC).", "r²SCAN relaxation of the perfect cell in VASP, with core levels (156 atoms): 701 s on 16 vCPUs (AMD EPYC).", "r²SCAN single point in VASP, and its Bader charges in critic2, 3 runs (156 to 157 atoms): 542 to 612 s each on 16 vCPUs (AMD EPYC).", "r²SCAN single points without a core hole and with each, in VASP, from a semilocal warm-up, 4 runs (156 to 157 atoms): 570 to 1,700 s each on 16 vCPUs (AMD EPYC).", "HSE06 single point without a core hole, in VASP, from a semilocal warm-up, 3 runs (156 to 157 atoms): 2,186 to 3,015 s each on 16 vCPUs (AMD EPYC, Intel Xeon).", "HSE06 single point with a core hole, in VASP, from a semilocal warm-up, 6 runs (156 to 157 atoms): 1,786 to 3,425 s each on 16 vCPUs (AMD EPYC, Intel Xeon).", "PBEsol single points without a core hole and with each, in VASP, from a semilocal warm-up, 4 runs (156 to 157 atoms): 486 to 1,015 s each on 16 vCPUs (AMD EPYC).", "PBEsol single point without a core hole, in VASP, from a semilocal warm-up (156 atoms): 181 s on 16 vCPUs (Intel Xeon)."]}